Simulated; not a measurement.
{"what": "Modifying a surface, as before an etch: H replaced by I, on 4H-SiC(000-1), with one H on each top C atom", "coverage": "3 exchanges in the cell, which is 3.1 per nm², or 1/4 for each (1×1) cell of the unreconstructed face", "series": "The coverage changes, through 1, 3, 6, 9 and 12 in the cell.", "method": "Plane-wave PAW DFT in our DFT code, with a smooth cutoff centred on 570 eV, a Γ-centred 3×3 mesh, a dipole correction, and Gaussian smearing of 0.02 eV, extrapolated to zero. Slabs and gases were relaxed in r²SCAN+rVV10. RPBE, rev-vdW-DF2 and HSE06 are single points on the r²SCAN+rVV10 structures and lattice, and of those only rev-vdW-DF2 has dispersion. The cell keeps the untreated lattice, so a modified layer can be strained. Energies have no zero-point, thermal or spin–orbit terms, and none is a barrier. Each slab's energy had a search for lower electronic states, spin-polarised ones included (a lighter one in HSE06). Each gas is the lowest of a few shapes, in each functional's own lowest spin, which needn't be the measured ground state.", "starting_surface": "C₄₈H₂₄Si₄₈, over 98.3 Å². The slab was cut from the bulk crystal, with 4 bilayers and an H-capped back. The lowest bilayer and its H are held. It ends on a hexagonally stacked bilayer, which is one of this polytype's two sorts of terrace.", "search": "Basin hopping with short anneals, on the learned potentials PET-MAD-XS and PET-MAD-S (1.6), which have no spin, tried 8,043 structures, with the added atoms on the surface, in its bonds and beneath it. The lowest structures with other added elements were also tried here, first on a learned potential. The surface's own atoms could move, but none was added or lost beyond the exchange, which fixes only the net composition. A structure didn't count if a molecule had come off (but for a hydride that hydrogen bonds hold), if two like added atoms had bonded, if one lay among the held atoms, or if it stood over 6 Å above the starting top. DFT calculated 7 of them and relaxed 3, with PET-MAD-S choosing the optimiser's steps. The lowest in this cell needn't be the real surface's form, nor one that it can reach.", "known_errors": "This kind's check against measurements passed for structures, and missed for energies and levels. In r²SCAN+rVV10, 25 bond lengths of adatoms on metals, Si and Ge were off by a mean 1.3% (0.03 Å), and the commonest site was right in all 30 layers, though for I on Ni(100) the lowest structure was a rebuilt one, and not the measured overlayer. It overbound H, O, Cl and I on metals by a mean 12% of the bond to the free atom (0.41 eV in 14 cases, against a mark of 8%), and by 28% in the four with a halogen. On those 14, rev-vdW-DF2 erred by 12% and RPBE by 5%. They take the lowest calculated coverage, which can be below the measured one. In r²SCAN+rVV10, eight changes of a work function, ionisation energy or electron affinity were off by a mean 38% (0.51 eV, against a mark of 25%), and 11 of 12 measured signs were right. The largest error was 87% (2.6 eV), for O on diamond, where the search found a rebuilt layer that the real surface needn't have. No binding energy was checked on a semiconductor. Against nine measured enthalpies of reactions among main-group gases, the bare electronic energies were off by a mean 2% (0.16 eV) in r²SCAN+rVV10, 8% in RPBE, 5% in rev-vdW-DF2 and 2% in HSE06. Against four of tungsten's fluorides, which also lack spin–orbit coupling, r²SCAN+rVV10 overbound by a mean 7% (0.9 eV). Removal energies haven't been checked against measurements, and aren't etch rates. They can jump by several eV between coverages, with how well the hole heals. Of about 1,600 whose remaining atoms another calculation also reached, a fifth were over 10% lower with the rest in its lowest known form. RPBE's removal energies can be far below the others'. In one test each on Si, TiN and HfO₂, relaxing the slabs in RPBE at its own volume raised them by 1, 5 and 19% (up to 0.65 eV), which closed under a fifth of that difference. A second search, twice as hard and from another seed, ended over 0.05 eV a cell above or below the first in 3 of 78 plain overlayers, and in 33 of 76 rebuilt layers. Those 33 differed by a median 3% of the mean reaction energy (0.04 eV), and four by over 10%. On the same structures and one k-point, VASP differed from our DFT code by a mean 0.7% in both 173 reaction energies (0.01 eV) and 100 removal energies (0.03 eV).", "lowest_structure_in_r²SCAN+rVV10": "The added atoms lie on the surface, and break none of its back bonds.", "reaction_energies_eV (negative is downhill)": [{"reaction": "H(surface) + HI(g) → I(surface) + H₂(g)", "mean_from_the_starting_surface": {"r²SCAN+rVV10": 0.27, "RPBE": 0.73, "rev-vdW-DF2": 0.2, "HSE06": 0.64}, "methods_on_its_sign": "they agree", "mean_from_1_to_3_in_the_cell": {"r²SCAN+rVV10": 0.28, "RPBE": 0.75, "rev-vdW-DF2": 0.21, "HSE06": 0.66}}, {"reaction": "H(surface) + 1/2 I₂(g) → I(surface) + 1/2 H₂(g)", "mean_from_the_starting_surface": {"r²SCAN+rVV10": 0.22, "RPBE": 0.69, "rev-vdW-DF2": 0.19, "HSE06": 0.56}, "methods_on_its_sign": "they agree"}], "taking_off_an_atom": {"about": "The energy to take one atom of the surface into the gas, alone or with ligands from within 5 Å. PET-MAD-S ranked up to 12 unlike atoms that have enough within that reach, mostly with only their own and the nearest others, and DFT relaxed what the easiest of those left behind. That had no further search, so each value is an upper bound on its reaction's energy in this cell. A lone atom was taken from a modified site. Bonds and moves are net changes, since a like atom can drop into the hole. Only these products were tried.", "from_the_starting_surface": [{"leaves_as": "Si(g)", "its_unpaired_electrons_in_r²SCAN+rVV10": 2, "energy_eV": {"r²SCAN+rVV10": 12.43, "RPBE": 11.65, "rev-vdW-DF2": 12.36, "HSE06": 12.65}, "methods_on_the_sign": "they agree", "bonds_cut": {"C–Si": 4}, "atoms_tried": 1, "largest_move_of_the_rest_Å": 0.59, "with_the_rest_in_its_lowest_known_form": {"about": "Another calculation reached a lower structure of the remaining atoms, by taking SiH₄ off the surface with added H (4 in the cell). Getting there from this one may take several hops, which weren't calculated.", "energy_eV": {"r²SCAN+rVV10": 11.87, "RPBE": 10.19, "rev-vdW-DF2": 10.94, "HSE06": 11.71}}}]}, "the_modified_layer": {"about": "All in r²SCAN+rVV10, as means over each group. For the surface's own atoms, two numbers are the values before and after the modification. Bonds are judged by distance. A back bond joins two of the starting surface's atoms, other than H and terminal groups, and counts as broken once it's 25% longer or another atom has gone into it. ICOHP (more negative for a stronger covalent bond, and not a bond energy) and the bond order ICOBI come from our DFT code's own, still provisional projection, and compare only between bonds of the same elements. Bader's charges are left out where their basins are in doubt. Löwdin's depend on the projection, and show only trends.", "added_atoms": [{"atoms": "3 I, bonded to 1 C", "height_over_those_Å": 2.19, "Bader_charge_e": -0.01, "Löwdin_charge_e": 0.06, "I–C": {"length_Å": 2.187, "ICOHP_eV": -4.83, "ICOBI": 0.91}}], "lowest_and_highest_added_atom_over_the_starting_top_Å": [1.07, 1.07], "mean_distance_to_the_nearest_like_added_atom_Å": {"I": 5.33}, "the_surface's_atoms": [{"atoms": "3 C, bonded to 1 I of the added atoms", "rise_Å": -0.02, "Bader_charge_e": [-2.19, -2.22], "change_of_Löwdin_charge_e": 0.12, "back_bonds_an_atom": {"before": 3.0, "kept": 3.0}, "kept_back_bonds": {"to": "Si", "length_Å": [1.873, 1.884], "ICOHP_eV": [-7.27, -7.28], "ICOBI": [0.843, 0.829]}}], "broken_back_bonds_in_the_cell": 0}, "levels_eV": {"about": "The edges are the highest filled and lowest empty levels on the mesh, from the vacuum over the top face. The whole slab's are often states of its untreated back, so the upper half's take only levels with a third or more of their weight above about the starting slab's middle, and can jump by 1 eV or more as a level crosses that share. They are a thin slab's, which may be surface states, and aren't the bulk's ionisation energy or electron affinity.", "edges": {"r²SCAN+rVV10": {"before": {"whole_slab": [-4.09, -1.16], "upper_half": [-4.09, -1.16]}, "after": {"whole_slab": [-5.18, -2.45], "upper_half": [-5.18, -2.45]}}, "HSE06": {"before": {"whole_slab": [-4.46, -0.96], "upper_half": [-4.46, -0.96]}, "after": {"whole_slab": [-5.53, -2.18], "upper_half": [-5.53, -2.18]}}}, "rise_of_the_vacuum_level_over_the_held_atoms'_potential": {"r²SCAN+rVV10": 1.08, "RPBE": 1.02, "rev-vdW-DF2": 0.98, "HSE06": 1.06}}, "other_structures": {"others_that_r²SCAN+rVV10_relaxed_to_within_0.01_to_0.2_eV_a_cell": 1}, "structure": {"about": "Relaxed in r²SCAN+rVV10, in Cartesian Å, and without its 72 deepest atoms.", "cell": [[10.652, 0.0, 0.0], [-5.326, 9.225, 0.0], [0.0, 0.0, 30.0]], "added": ["I 0.00 6.15 13.81", "I 5.33 6.15 13.81", "I 2.66 1.54 13.81"], "others": ["H -2.66 7.69 12.74", "H 7.99 1.54 12.74", "H 2.66 4.61 12.74", "H 2.67 7.69 12.74", "H 5.33 0.01 12.74", "H 7.99 4.61 12.74", "H 5.33 3.07 12.74", "H 10.64 0.00 12.74", "H -0.01 3.07 12.74", "C -2.66 7.69 11.64", "C 2.66 4.61 11.64", "C 2.66 7.69 11.64", "C 5.33 0.00 11.64", "C 7.99 4.61 11.64", "C 10.65 0.00 11.64", "C 5.33 3.07 11.64", "C 0.00 3.07 11.64", "C 7.99 1.54 11.64", "C 0.00 6.15 11.62", "C 2.66 1.54 11.62", "C 5.33 6.15 11.62", "Si -0.90 7.70 11.05", "Si 4.43 4.59 11.05", "Si -3.56 9.21 11.05", "Si 1.76 3.09 11.05", "Si -3.53 6.15 11.05", "Si 1.79 6.15 11.05", "Si -0.90 4.60 11.04", "Si 4.46 1.54 11.04", "Si 4.43 7.70 11.04", "Si 7.10 3.07 11.04", "Si 7.10 0.00 11.04", "Si 9.76 1.54 11.04", "C -0.89 7.69 9.15", "C 1.77 3.07 9.15", "C 4.44 4.61 9.15", "C 1.77 0.00 9.15", "C 7.10 6.15 9.15", "C 1.77 6.15 9.15", "C -0.89 4.61 9.15", "C 4.44 7.69 9.15", "C 4.44 1.54 9.15", "C 7.10 3.07 9.15", "C 7.10 0.00 9.15", "C 9.76 1.54 9.15"]}, "run_times": ["r²SCAN+rVV10 relaxation of the starting surface in our DFT code, with other functionals' single points (120 atoms): 1,054 s on 16 vCPUs (Intel Xeon).", "r²SCAN+rVV10 relaxations of a gas in our DFT code, with other functionals' single points, 4 runs (1 to 2 atoms): 29 to 588 s each on 8 vCPUs (AMD EPYC).", "relaxations with the treatment undone, on the learned potential PET-MAD-S (1.6): 121 s on 16 vCPUs (AMD EPYC).", "r²SCAN+rVV10 relaxations of the surfaces that products leave behind, in our DFT code, with other functionals' single points (119 atoms): 2,658 s on 16 vCPUs (Intel Xeon).", "HSE06 single points in our DFT code, from r²SCAN+rVV10's states, 2 runs (120 atoms): 53 to 54 s each on one H100.", "basin hopping on the learned potentials PET-MAD-XS and PET-MAD-S (1.6), 2 runs (120 atoms): 1,119 to 1,416 s each on 16 vCPUs (AMD EPYC).", "r²SCAN+rVV10 relaxations of a coverage's candidates in our DFT code, with other functionals' single points (120 atoms): 1,485 s on 16 vCPUs (AMD EPYC 9755).", "relaxations with a learned potential, and not DFT (120 atoms): 1 s on one shared H100.", "a look for atoms to remove, on the learned potential PET-MAD-S (1.6): 1 s on 16 vCPUs (AMD EPYC)."]}